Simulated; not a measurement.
{"formula": "La2Pd6Zn", "space_group": "P-3m1", "property": "Bader charges", "method": {"name": "r²SCAN, with Bader's analysis of the density", "program": "our DFT code", "known_error": "In our tests on over 100 crystals, our DFT code's and VASP's mean charges of an element differed by 0.01 e in the median, and by about 0.3 e at most, in perchlorates, where our DFT code's match a calculation with all the electrons."}, "notes": ["A Bader charge is not an oxidation state: in a salt it's usually smaller, and in an alloy it also counts how the atoms share the space.", "Our own script averages the atoms' charges, and gives any maximum of the density on a bond between two like atoms of a non-metal or metalloid to those atoms.", "Electrons between the atoms, as in an electride, count as an atom's unless the density has a maximum there."], "values": {"mean_charges_e": {"La": 1.57, "Pd": -0.57, "Zn": 0.27}, "mean_basin_volumes_Å3": {"La": 20.2, "Pd": 19.5, "Zn": 13.0}}, "structure": {"cell": {"a": 5.76, "c": 5.927}, "sites": [["La", "2d", "1/3", "2/3", 0.1935], ["Pd", "6i", 0.1717, 0.8283, 0.6888], ["Zn", "1a", 0, 0, 0]], "relaxed_in": "r²SCAN", "starting_structure": "a calculated one from the Alexandria database"}, "ground_state": {"method": "r²SCAN", "program": "our DFT code", "energy_above_hull_meV_per_atom": 19, "magnetic_order": "none"}, "run_times": {"this_property": ["Our DFT code, r²SCAN single point with Bader charges (9 atoms, 675 k-points): 16 s on 4 vCPUs (AMD EPYC)."]}}